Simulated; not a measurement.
{"formula": "RbKAgAs", "space_group": "P2_1/m", "property": "orbital make-up of the electronic states", "method": {"name": "r²SCAN+rVV10, with Löwdin's projections of the states", "program": "our DFT code", "known_error": "In our tests on 61 crystals, our DFT code and VASP agreed within 0.05 eV on a centre and 1 point on a share nine times in ten, but another choice of orbitals often changes a share by 10 to 60% of itself, and typically moves a centre by 0.1 eV, or by 0.3 for an early metal's d and 0.7 for a metal's p."}, "notes": ["Our DFT code projects the states on free atoms' orbitals, made orthogonal by Löwdin's method, and our own script averages over energy, so counts and shares are approximate.", "A shell's centre is the mean energy of the middle 80% of its filled states, over all its element's atoms, and its marks are the means around their 10% and 90% points. Its count includes its share of the bonds, so a formally empty shell has one too.", "The shares of the highest filled and the lowest empty state are means over any states that are degenerate with them. Those within 0.3 eV can differ, since a flatter band nearby can outweigh that state.", "These states are calculated without spin–orbit coupling, which would split Rb 4p.", "The remaining notes are on the crystal's structure and ground state.", "The gap in r²SCAN+rVV10 is typically 20 to 30% too narrow, by our tests."], "caution": "Some of these results are doubtful; see the notes after them.", "structure": {"cell": {"a": 6.288, "b": 6.018, "c": 6.645, "beta": 104.08}, "sites": [["Rb", "2e", 0.4575, 0.25, 0.817], ["K", "2e", 0.8075, 0.25, 0.485], ["Ag", "2a", 0, 0, 0], ["As", "2e", 0.2427, 0.25, 0.2674]], "relaxed_in": "r²SCAN+rVV10", "starting_structure": "a calculated one from the Open Quantum Materials Database"}, "values": {"filled_shells": {"Rb 4p": {"electrons_per_atom": 6.0, "centre_eV": -11.92, "lower_mark_eV": -12.1, "upper_mark_eV": -11.8}, "K 3p": {"electrons_per_atom": 6.0, "centre_eV": -14.56, "lower_mark_eV": -14.6, "upper_mark_eV": -14.5}, "Ag 4d": {"electrons_per_atom": 9.8, "centre_eV": -3.95, "lower_mark_eV": -4.5, "upper_mark_eV": -3.2}, "As 4s": {"electrons_per_atom": 1.8, "centre_eV": -9.48, "lower_mark_eV": -9.8, "upper_mark_eV": -6.8}, "As 4p": {"electrons_per_atom": 4.6, "centre_eV": -0.96, "lower_mark_eV": -3.4, "upper_mark_eV": -0.1}}, "shares_within_0.3_eV_of_the_valence_band_top_percent": {"As 4p": 81, "Ag 4d": 8, "the rest": 12}, "shares_within_0.3_eV_of_the_conduction_band_bottom_percent": {"As 4p": 9, "As 4s": 3, "Ag 4d": 1, "the rest": 88}, "shares_of_the_highest_filled_state_percent": {"As 4p": 83, "Ag 4d": 8, "the rest": 9}, "shares_of_the_lowest_empty_state_percent": {"As 4p": 1, "the rest": 99}}, "ground_state": {"method": "r²SCAN+rVV10", "program": "our DFT code", "energy_above_hull_meV_per_atom": 1, "magnetic_order": "none"}, "notes_on_the_results": {"notes": ["Energies are from the valence-band top, and states are counted down to −12 eV, or −17 for Rb 4p, K 3p, As 4s and As 4p. A shell may have gaps between its marks, so its centre is a mean and needn't be a level. Weight in a distant band can pull a mark far out, and the centre too.", "The highest energy at which Rb 4p holds most of the states is −11.69 eV, and the next band begins 1.70 eV above that. The highest energy at which K 3p holds most of the states is −14.44 eV, and the next band begins 2.25 eV above that.", "The rest of the states lies in shells that aren't named, such as most elements' outer s, or in no orbital, as between the atoms. At the conduction-band bottom it is so large that the named shells are a poor description. Most metals' empty p shells aren't projected on, so their neighbours' counts and shares take in part of that weight."]}, "run_times": {"this_property": ["Our DFT code, r²SCAN+rVV10 single point with density of states (8 atoms, 4×4×4 k-mesh, 9×9×9 k-mesh for the density of states): 43 s on 16 vCPUs (Intel Xeon)."]}}